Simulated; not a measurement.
{"material": "amorphous SiO₂/largely crystalline HfO₂ with an oxide layer of 75% Zr and 25% Y", "family": "dipole layers between amorphous silica and largely crystalline hafnia", "design": {"dopant": "Y", "codopant": "Zr", "share": 75}, "added_cations_1e14_per_cm2": {"Y": 1.81, "Zr": 5.44}, "method": "Learned potentials made this structure. NEP89 quenched the two films, and PET-MAD relaxed them, and then, with every mass set to 25 u, melted the middle of the stack at 5000 K, held it at 3200 K for 4.5 ps, cooled it to 1400 K in 9 ps and then to 100 K, and relaxed it. r²SCAN at 500 eV (PAW, Γ point, dipole correction) then relaxed it for up to 12 steps, towards 0.12 eV/Å. Atoms tagged 0 stayed where the potentials put them, and those tagged 2 moved as one body. The undoped stacks' and crystalline oxides' values were calculated beforehand in the DFT code, with the same PAW files. A threshold shift is the vacuum step of a blank, which is the same stack with a layer of HfO₂, less this stack's.", "check_against_measurements": "This method missed its check: for six elements, differences between mean shifts were 0.32 V off, where 0.25 was allowed and predicting no change gives 0.44. That supports a large change's direction, and not its size. The other quantities are unchecked. Measured with Y alone, in other stacks: −0.14 V for 0.1 nm of its oxide, and −0.22 V for 0.7 nm (Zheng et al., IEEE Transactions on Electron Devices, 2022). No measured shift was compared for Zr.", "limits": "There is no silicon channel, gate metal or fixed charge, and the layer was put at the interface by hand. The potentials have no explicit long-range electrostatics. PET-MAD's energies favour large dipoles more than r²SCAN's do, so it probably exaggerates differences between layers. The slab's free faces can set its gap. The melt's height is fixed by an assumed volume for each oxide, which the added thickness mostly repeats.", "note": "This is one small glass. Its step scatters from glass to glass by 0.6 to 1.2 V, depending on the layer, so only the mean of many is a prediction. A state's shares are as the DFT code divides it among the atoms, and another division would give other shares.", "zero_of_the_shifts": "The blank only adds HfO₂ to HfO₂, which should shift nothing, yet its vacuum step lies 0.26 ± 0.05 V from that of the stack with no layer, for an unknown cause. So the zero of these shifts is unsure by about that much, and those from the blank were mostly more negative than the measured ones. This layer's mean shift is negative from the blank and positive from the stack with no layer, so the calculation doesn't show which way it moves a threshold.", "threshold_shift_of_all_cells_V": {"mean": -0.12, "standard_error": 0.061, "cells": 127, "mean_from_the_stack_with_no_layer": 0.141}, "r2SCAN": {"vacuum_step_hafnia_less_silica_eV": -1.328, "slab_gap_eV": 3.804, "highest_filled_state_shares": {"Si": 0.02, "O": 0.94, "Hf": 0.0, "Zr": 0.0, "Y": 0.03}, "lowest_empty_state_shares": {"Si": 0.0, "O": 0.4, "Hf": 0.6, "Zr": 0.0, "Y": 0.0}, "threshold_shift_V": -0.152, "largest_force_left_eV_per_angstrom": 0.087, "dopants": {"Y": {"effective_coordination_number": 4.81, "oxygen_bond_angstrom": 2.226, "share_of_its_oxygens_on_Si": 0.67, "share_of_its_oxygens_on_Hf": 0.25}, "Zr": {"effective_coordination_number": 5.23, "oxygen_bond_angstrom": 2.062, "share_of_its_oxygens_on_Si": 0.42, "share_of_its_oxygens_on_Hf": 0.46}}, "Si_O_Si_bridges": 40, "oxygens_on_one_Si": 16, "O_O_bonds": 0}, "structure_from_the_learned_potentials": {"cell_angstrom": [10.5, 10.5, 29.0], "elements": "Si O Si O O O O O O Si O O Si O O O Si O O O Si O O O Si O O O O O Si O Si Si Si Si Si Si O O O O O Si Si O O O Si O O Si O Si Si O O Si O Si O O O O Si O O O O O Si O O Hf O O O O O O O O Hf Hf O Hf O O Hf O O O O O O O O O Hf Hf Hf Hf Hf Hf Hf O Hf O O O O O Hf Hf Hf Hf O O O Hf O O O Hf O O O Hf O O O O O Hf Hf O O O O Hf O Hf O O Zr O Y O Zr O Zr O O O O O O Zr O Y Zr Zr O O O O O", "tags": "00101001100001000111111100000101000011100011011011010110011001000110111021122122111211212121211222121211122111121121221122221122221212211212122111111111111111111111111", "positions_angstrom": [[4.132, 8.754, 5.962], [2.688, 8.373, 5.26], [9.32, 8.25, 14.069], [7.721, 10.191, 6.323], [2.083, 9.166, 11.893], [3.812, 10.216, 6.57], [1.936, 1.716, 6.08], [4.256, 2.27, 10.354], [4.632, 8.644, 12.29], [5.612, 3.394, 6.674], [0.353, 2.418, 8.17], [10.269, 0.332, 6.676], [8.254, 7.881, 8.497], [8.77, 1.963, 12.233], [8.756, 3.938, 7.932], [3.432, 5.638, 8.38], [9.342, 2.672, 8.764], [2.089, 3.439, 9.886], [2.796, 6.727, 12.602], [6.778, 2.241, 10.594], [3.239, 8.033, 11.78], [5.663, 4.563, 10.645], [6.491, 1.068, 13.224], [1.264, 5.911, 9.658], [0.407, 1.832, 6.632], [3.043, 1.366, 8.35], [9.001, 9.326, 8.48], [4.945, 4.82, 6.25], [0.233, 7.231, 5.582], [8.366, 8.643, 12.733], [9.237, 6.753, 6.02], [3.263, 7.723, 10.125], [8.638, 3.799, 6.306], [2.546, 6.866, 9.005], [3.883, 5.871, 6.825], [1.753, 7.31, 6.107], [0.94, 4.46, 10.32], [5.909, 1.46, 14.721], [1.789, 0.946, 10.664], [9.83, 2.774, 5.805], [2.514, 5.866, 5.93], [5.71, 3.415, 8.278], [0.698, 0.528, 13.085], [1.057, 10.349, 11.666], [7.04, 8.724, 6.104], [7.0, 3.968, 12.994], [10.162, 9.71, 11.026], [8.46, 1.379, 8.286], [5.569, 3.11, 9.904], [7.568, 10.358, 11.092], [4.424, 7.41, 6.85], [8.647, 9.138, 11.159], [5.634, 8.903, 5.3], [6.716, 5.071, 11.77], [7.36, 1.304, 11.823], [9.16, 6.843, 7.643], [8.917, 5.226, 5.592], [2.739, 1.962, 9.828], [8.181, 7.88, 10.156], [3.354, 1.25, 6.781], [6.888, 8.104, 7.626], [9.936, 3.491, 10.126], [7.098, 3.296, 6.009], [4.581, 2.198, 6.27], [8.854, 0.055, 7.436], [6.398, 9.085, 15.95], [5.078, 2.879, 14.694], [1.863, 7.658, 7.727], [8.21, 5.272, 11.235], [6.092, 6.215, 12.722], [4.973, 9.774, 16.35], [8.114, 7.74, 5.357], [9.124, 1.46, 23.686], [6.738, 1.601, 18.082], [10.459, 1.111, 19.62], [6.314, 1.458, 23.736], [9.124, 4.962, 23.683], [5.369, 4.839, 19.816], [1.384, 3.209, 21.924], [3.88, 8.458, 23.687], [0.442, 7.081, 18.71], [7.916, 5.033, 19.936], [1.467, 8.497, 17.52], [10.419, 10.207, 23.312], [7.989, 1.497, 19.967], [4.15, 3.18, 19.491], [3.875, 1.465, 23.682], [5.29, 6.373, 17.8], [7.752, 1.459, 22.213], [2.799, 1.507, 20.131], [3.916, 6.708, 21.727], [9.593, 9.494, 15.144], [9.13, 8.46, 23.686], [7.121, 4.731, 15.997], [2.375, 9.745, 18.957], [3.872, 4.962, 23.687], [6.314, 4.958, 23.737], [3.909, 3.216, 21.727], [6.731, 4.994, 18.18], [5.169, 6.709, 23.312], [8.246, 8.6, 16.751], [2.503, 4.96, 22.211], [9.561, 3.1, 19.593], [9.183, 6.651, 19.584], [4.281, 6.556, 19.607], [6.635, 3.209, 21.923], [10.421, 6.709, 23.308], [4.75, 0.326, 15.089], [9.746, 4.538, 14.123], [1.901, 2.341, 15.174], [10.424, 5.007, 16.888], [9.161, 3.208, 21.729], [1.319, 5.217, 18.397], [1.6, 1.215, 18.424], [7.751, 4.959, 22.212], [4.229, 10.303, 19.609], [9.164, 10.208, 21.728], [1.065, 4.96, 23.734], [0.795, 3.104, 18.452], [9.014, 10.193, 19.523], [1.064, 1.458, 23.74], [6.321, 8.46, 23.738], [6.638, 10.208, 21.92], [5.164, 3.209, 23.31], [4.818, 8.46, 19.883], [5.124, 0.108, 17.736], [6.64, 6.71, 21.926], [5.172, 10.207, 23.311], [1.388, 10.21, 21.924], [3.914, 10.206, 21.73], [8.263, 8.418, 20.158], [9.164, 6.71, 21.726], [1.752, 7.145, 15.973], [2.507, 8.46, 22.213], [2.5, 1.46, 22.213], [3.272, 2.17, 17.803], [2.772, 4.9, 20.022], [1.39, 6.711, 21.918], [10.403, 4.937, 19.893], [10.415, 3.208, 23.313], [7.718, 10.274, 17.986], [7.756, 8.459, 22.214], [1.071, 8.458, 23.736], [0.078, 7.495, 13.531], [9.23, 3.903, 12.296], [2.801, 7.025, 18.352], [1.352, 5.885, 13.854], [9.644, 2.07, 15.647], [5.781, 4.948, 14.465], [8.221, 7.468, 14.989], [3.725, 6.584, 16.366], [5.318, 6.808, 15.092], [6.877, 1.549, 15.998], [3.65, 4.964, 14.907], [0.694, 4.613, 11.922], [5.382, 1.547, 19.738], [3.747, 8.743, 16.499], [0.48, 0.835, 15.036], [8.054, 6.848, 17.867], [6.146, 8.236, 13.662], [9.11, 3.956, 15.96], [3.418, 3.145, 15.999], [2.982, 4.706, 17.277], [8.25, 3.243, 17.998], [1.329, 0.027, 16.733], [5.546, 3.321, 17.827], [9.938, 9.151, 17.944]]}, "structure_after_r2SCAN": {"cell_angstrom": [10.5, 10.5, 29.0], "elements": "Si O Si O O O O O O Si O O Si O O O Si O O O Si O O O Si O O O O O Si O Si Si Si Si Si Si O O O O O Si Si O O O Si O O Si O Si Si O O Si O Si O O O O Si O O O O O Si O O Hf O O O O O O O O Hf Hf O Hf O O Hf O O O O O O O O O Hf Hf Hf Hf Hf Hf Hf O Hf O O O O O Hf Hf Hf Hf O O O Hf O O O Hf O O O Hf O O O O O Hf Hf O O O O Hf O Hf O O Zr O Y O Zr O Zr O O O O O O Zr O Y Zr Zr O O O O O", "tags": "00101001100001000111111100000101000011100011011011010110011001000110111021122122111211212121211222121211122111121121221122221122221212211212122111111111111111111111111", "positions_angstrom": [[4.132, 8.754, 5.962], [2.688, 8.373, 5.26], [9.24, 8.227, 13.901], [7.721, 10.191, 6.323], [2.012, 9.165, 11.821], [3.812, 10.216, 6.57], [1.936, 1.716, 6.08], [4.245, 2.244, 10.362], [4.562, 8.724, 12.206], [5.612, 3.394, 6.674], [0.353, 2.418, 8.17], [10.269, 0.332, 6.676], [8.254, 7.881, 8.497], [8.718, 1.927, 12.175], [8.756, 3.938, 7.932], [3.432, 5.638, 8.38], [9.342, 2.672, 8.764], [2.103, 3.45, 9.862], [2.76, 6.749, 12.524], [6.783, 2.276, 10.503], [3.191, 8.063, 11.722], [5.572, 4.571, 10.573], [6.377, 1.015, 13.028], [1.262, 5.918, 9.644], [0.407, 1.832, 6.632], [3.043, 1.366, 8.35], [9.001, 9.326, 8.48], [4.945, 4.82, 6.25], [0.233, 7.231, 5.582], [8.296, 8.717, 12.611], [9.237, 6.753, 6.02], [3.272, 7.756, 10.081], [8.638, 3.799, 6.306], [2.546, 6.866, 9.005], [3.883, 5.871, 6.825], [1.753, 7.31, 6.107], [0.945, 4.46, 10.286], [5.755, 1.446, 14.49], [1.749, 0.948, 10.592], [9.83, 2.774, 5.805], [2.514, 5.866, 5.93], [5.71, 3.415, 8.278], [0.587, 0.546, 12.934], [0.999, 10.345, 11.554], [7.04, 8.724, 6.104], [6.968, 3.982, 12.837], [10.126, 9.711, 10.895], [8.46, 1.379, 8.286], [5.528, 3.105, 9.875], [7.535, 10.376, 10.91], [4.424, 7.41, 6.85], [8.61, 9.167, 11.045], [5.634, 8.903, 5.3], [6.694, 5.09, 11.616], [7.32, 1.286, 11.7], [9.16, 6.843, 7.643], [8.917, 5.226, 5.592], [2.732, 1.962, 9.814], [8.145, 7.856, 10.13], [3.354, 1.25, 6.781], [6.888, 8.104, 7.626], [9.942, 3.47, 10.108], [7.098, 3.296, 6.009], [4.581, 2.198, 6.27], [8.854, 0.055, 7.436], [6.25, 9.071, 15.693], [4.943, 2.869, 14.419], [1.863, 7.658, 7.727], [8.177, 5.243, 11.048], [6.065, 6.243, 12.538], [4.816, 9.75, 16.085], [8.114, 7.74, 5.357], [8.94, 1.393, 23.396], [6.573, 1.556, 17.832], [10.282, 1.061, 19.35], [6.131, 1.39, 23.446], [8.941, 4.895, 23.394], [5.209, 4.776, 19.55], [1.201, 3.142, 21.635], [3.697, 8.391, 23.397], [0.3, 7.043, 18.501], [7.753, 4.971, 19.668], [1.303, 8.45, 17.29], [10.236, 10.14, 23.023], [7.814, 1.444, 19.692], [3.985, 3.126, 19.218], [3.692, 1.398, 23.392], [5.133, 6.319, 17.54], [7.569, 1.392, 21.924], [2.63, 1.448, 19.857], [3.732, 6.641, 21.438], [9.489, 9.456, 14.979], [8.947, 8.394, 23.397], [6.957, 4.698, 15.766], [2.22, 9.684, 18.719], [3.688, 4.895, 23.398], [6.13, 4.891, 23.448], [3.726, 3.149, 21.438], [6.567, 4.939, 17.922], [4.986, 6.642, 23.023], [8.094, 8.55, 16.533], [2.32, 4.893, 21.922], [9.397, 3.051, 19.326], [9.02, 6.591, 19.314], [4.128, 6.5, 19.34], [6.452, 3.142, 21.634], [10.238, 6.642, 23.019], [4.573, 0.342, 14.868], [9.666, 4.538, 13.972], [1.729, 2.332, 14.989], [10.217, 4.993, 16.7], [8.978, 3.141, 21.44], [1.16, 5.174, 18.152], [1.437, 1.178, 18.181], [7.568, 4.892, 21.923], [4.075, 10.239, 19.339], [8.98, 10.14, 21.439], [0.882, 4.893, 23.445], [0.634, 3.058, 18.2], [8.844, 10.141, 19.257], [0.881, 1.391, 23.45], [6.138, 8.394, 23.449], [6.455, 10.141, 21.631], [4.981, 3.142, 23.021], [4.679, 8.401, 19.599], [4.968, 0.064, 17.479], [6.456, 6.643, 21.637], [4.988, 10.14, 23.022], [1.205, 10.142, 21.635], [3.731, 10.139, 21.44], [8.08, 8.357, 19.874], [8.981, 6.644, 21.437], [1.594, 7.098, 15.758], [2.324, 8.393, 21.923], [2.317, 1.393, 21.924], [3.108, 2.112, 17.543], [2.611, 4.839, 19.751], [1.207, 6.644, 21.629], [10.239, 4.881, 19.642], [10.232, 3.141, 23.023], [7.554, 10.23, 17.724], [7.573, 8.392, 21.924], [0.888, 8.391, 23.446], [-0.021, 7.475, 13.326], [9.164, 3.878, 12.174], [2.652, 6.986, 18.104], [1.268, 5.875, 13.719], [9.481, 2.031, 15.494], [5.643, 4.944, 14.239], [8.124, 7.423, 14.78], [3.585, 6.556, 16.129], [5.183, 6.784, 14.862], [6.732, 1.524, 15.754], [3.512, 4.939, 14.684], [0.665, 4.588, 11.87], [5.211, 1.501, 19.481], [3.604, 8.707, 16.228], [0.319, 0.815, 14.864], [7.884, 6.787, 17.612], [6.101, 8.235, 13.492], [8.942, 3.922, 15.75], [3.286, 3.104, 15.76], [2.825, 4.66, 17.032], [8.073, 3.199, 17.743], [1.175, -0.03, 16.519], [5.368, 3.266, 17.546], [9.77, 9.087, 17.712]]}, "run_times": ["melt and quench of 2 cells with the learned potential PET-MAD, 64 runs (167 atoms): 2,131 to 6,857 s each on 4 vCPUs (AMD EPYC, Intel Xeon).", "r²SCAN relaxation, 127 runs (167 atoms): 118 to 1,053 s each on 16 vCPUs (AMD EPYC, Intel Xeon).", "HSE06 single point, 4 runs (167 atoms): 379 to 1,100 s each on 16 vCPUs (AMD EPYC)."]}